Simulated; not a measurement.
{"formula": "BaNi2Cu", "space_group": "R-3m", "property": "optical response and colour of a metal", "method": {"name": "r²SCAN", "program": "dft", "known_error": "In our tests on 21 metals, its reflectance near 633 nm missed the measured one by 4 percentage points in the median, but by 19 to 28 in copper, TiN and AuAl₂, and in an earlier test by 38 in VN."}, "notes": ["The spectrum is that of independent particles, without local fields or spin–orbit coupling. The free electrons' damping isn't calculated, but taken as 0.1 eV. The transitions between bands are smeared by 0.1 eV, and their lifetimes, which would smooth peaks and dips, are left out.", "A reflectance is a flat surface's at normal incidence, and the colour is that of its mirror reflection in daylight. They and ε are means over polarisations. The film is free-standing and has that mean ε, and the sunlight is AM1.5G. The sphere is far smaller than the wavelength, and a value for a range is a mean over photon energy.", "r²SCAN puts the filled d bands of Cu too high, so any transitions from them begin too low, in a true metal by some tenths of an eV.", "The lowest plasmon is taken as the first energy at which ε₁ rises through zero with an ε₂ under 2, or under 5 if that zero is sharp. The strongest peak of energy loss can lie far higher. Over 8 eV ε₁ often grazes zero, so the plasmon can be many eV wide, and another zero could have counted. Its energy hasn't been tested against measurement."], "values": {"unscreened_plasma_energy_of_free_electrons_eV": 4.36, "least_unscreened_plasma_energy_over_polarisations_eV": 2.03, "polarisation_of_plasmon_and_onset": "across c", "lowest_plasmon_eV": 16.75, "interband_onset_eV": null, "reflectance_percent": {"450 nm": 48, "550 nm": 53, "633 nm": 57, "650 nm": 58}, "permittivity_at_633_nm": {"ε1": -3.8, "ε2": 15}, "interband_ε2": {"0.5 eV": 20, "0.75 eV": 21, "1 eV": 14, "1.25 eV": 14, "1.5 eV": 20, "2 eV": 14, "3 eV": 11, "5 eV": 3.3}, "plasmonic_quality_−ε1/ε2_at_633_nm": 0.25, "colour_CIELAB": {"L*": 78, "a*": 1, "b*": 5, "C*": 5}, "sunlight_absorbed_by_an_opaque_piece_percent": 44, "daylight_through_a_10_nm_film_percent": 36, "width_of_hyperbolic_range_eV": 0.19, "absorption_of_a_small_sphere_in_water_um2_per_um3": {"400 to 700 nm": 21, "700 to 1350 nm": 5.5}, "mean_interband_ε2_from_800_to_2500_nm": 18}, "structure": {"cell": {"a": 4.156, "c": 15.872}, "sites": [["Ba", "3a", 0, 0, 0], ["Ni", "6c", 0, 0, 0.1783], ["Cu", "3b", 0, 0, 0.5]], "relaxed_in": "r²SCAN", "starting_structure": "a calculated one from the Alexandria database"}, "ground_state": {"method": "r²SCAN", "program": "dft", "energy_above_hull_meV_per_atom": 18, "magnetic_order": "none"}, "notes_on_the_results": {"notes": ["The free electrons' plasma energy is 4.36 eV (5.1 across c and 2.0 along c). The plasmon is given for light polarised across c, where the crystal conducts best. That polarisation's ε₁ first rises through zero at 6.57 eV, but with an ε₂ of 2.1 that is too damped to count as a plasmon. With such a loss a zero counts only if its width is under a fifth of its energy, and this one's width is 3.87 eV. The lowest zero that is sharp, or has little loss, is the plasmon at 16.75 eV.", "Up to 8 eV, the mean ε₂ of the transitions between bands has local peaks of 21 at 1.6 eV and 4.1 at 5.8 eV. For light polarised across c, the ε₂ of the transitions between bands is already over 1 at 0.3 eV, the lowest energy that is looked at, so no onset is given. A clear window, in which it stays under 1 just above the plasmon, is looked for only where the plasmon lies under 5 eV.", "At 633 nm, by axis, ε is −8.7 + 15i across c and 5.9 + 15i along c. Depending on the polarisation, it reflects 63% across c and 45% along c, a contrast of 18 points.", "The absorption of a small sphere of it in water has no strong, clear peak between 0.5 and 5 eV, but rises to 123 μm² per μm³ by 5 eV. The sphere's plasmon needs ε₁ near −3.5 and a small ε₂.", "From 0.51 eV to 0.70 eV the crystal is hyperbolic: ε₁ is negative for one polarisation and positive for another, and in both larger in size than ε₂. The loss matters least at 0.53 eV, where ε is −71 + 47i across c and 5.6 + 3.4i along c. Its lower end is set by the positive ε₁, and just beyond it ε is 3.5 + 3.8i along c. Its upper end is set by the negative ε₁, and just beyond it ε is −37 + 38i across c."]}, "run_times": {"this_property": ["r²SCAN single point with independent-particle optics (4 atoms, 864 k-points, 73 bands, k·p interpolation between the k-points): 44 s on 4 vCPUs (AMD EPYC)."]}}